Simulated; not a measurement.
{"formula": "TiVO3", "space_group": "R3c", "property": "surface energy and band edges", "of": {"face": "(1 0 -1 1)", "terminations": ["O, with V at 0.34 Å, O at 0.65 Å and Ti at 1.18 Å beneath it as cut", "O, with Ti at 0.42 Å beneath it as cut"]}, "method": {"name": "r²SCAN+U (U = 1.4 eV on Ti and 1 eV on V) on a slab, with HSE06 for the band edges that are marked so", "program": "dft"}, "notes": ["The cut breaks 12.1 Ti–O (1.90 to 2.12 Å) and 12.1 V–O (2.07 to 2.09 Å) bonds per nm², for the two new faces together.", "The slab's two sides differ, so its energy and stress are their means, and any pair of numbers is in the order of the terminations.", "With a U, the d or f electrons at a face may have several states, and no other was sought.", "The slab is bare and stoichiometric. A learned potential (PET-OMat) chose its cut and starting positions, from which r²SCAN+U relaxed it, with its middle held.", "The remaining notes are on the crystal's structure and ground state.", "In our tests on oxides, the gap in r²SCAN with a U missed measured ones by 0.5 eV on average, and was about as often too wide as too narrow.", "r²SCAN+U can choose the wrong magnetic order, or give one to a crystal that really has none."], "caution": "Some of these results are doubtful; see the notes after them.", "structure": {"cell": {"a": 5.079, "c": 13.973}, "sites": [["Ti", "6a", 0, 0, 0], ["V", "6a", 0, 0, 0.2003], ["O", "18b", 0.0122, 0.3689, 0.2685]], "relaxed_in": "r²SCAN+U (U = 1.4 eV on Ti and 1 eV on V)", "starting_structure": "a calculated one from the Materials Project", "slab": {"atoms": 50, "thickness_A": 21.0, "surface_cell": {"a": 5.08, "b": 5.5, "gamma": 117.5}}}, "values": {"mean_surface_energy_J_per_m2": null, "ionisation_energy_eV": null, "electron_affinity_eV": null}, "ground_state": {"method": "r²SCAN+U", "program": "dft", "energy_above_hull_meV_per_atom": 16, "magnetic_order": "antiferromagnetic"}, "notes_on_the_results": {"notes": ["The slab, or the cell that it's set against, may not have kept the crystal's state of spins and orbitals, since the slab has under a quarter of that cell's gap. So its figures are unreliable, and none is given as a value.", "The remaining notes are on the crystal's structure and ground state.", "The crystal lies 16 meV per atom above another structure of this formula, one from the Materials Project in space group R-3."], "on_the_method": {"known_error": "None applies, since it gives no value."}}, "run_times": {"this_property": ["The learned potential PET-OMat, first guess at the structure, which DFT may not use (10 atoms): 9 s on 4 vCPUs (AMD EPYC).", "The learned potential PET-OMat, screening and relaxations of candidate slabs, 3 runs (at most 96 atoms): from 64 s (1 face) to 4.8 min (13 faces) on 16 vCPUs, summing to 7.2 min.", "r²SCAN+U single point, 24 runs (spin-polarised): from 32 s (30 atoms, 16 k-points, cell with vacuum) to 27 min (100 atoms, 60 k-points, cell with vacuum) on 16 vCPUs (AMD EPYC), summing to 1.9 h.", "r²SCAN+U single point, 4 runs (spin-polarised): from 58 s (10 atoms, 288 k-points) to 71 s (10 atoms, 360 k-points) on 4 vCPUs (AMD EPYC), summing to 4.3 min.", "r²SCAN+U relaxation in a fixed cell, 11 runs (spin-polarised, cell with vacuum): from 32 s (30 atoms, 25 k-points, 6 steps) to 7.9 min (50 atoms, 56 k-points, 8 steps) on 16 vCPUs (AMD EPYC), summing to 36 min.", "r²SCAN+U single point with band energies, 2 runs (spin-polarised, cell with vacuum): 7.2 min (50 atoms, 110 k-points, bands at 38 k-points) and 10 min (100 atoms, 24 k-points, bands at 22 k-points) on 16 vCPUs (AMD EPYC).", "r²SCAN+U single point with band energies, 2 runs (10 atoms, bands at 1 k-point, spin-polarised): 10 s (4×4×4 k-mesh) and 20 s (6×6×6 k-mesh) on 4 vCPUs (AMD EPYC).", "HSE06 single point with band energies (10 atoms, 4×4×4 k-mesh, bands at 3 k-points, spin-polarised): 31 s on 16 vCPUs (AMD EPYC).", "PBEsol+U single point (10 atoms, 3×3×3 k-mesh, spin-polarised): 5 s on 4 vCPUs (AMD EPYC).", "HSE06 single point, 4 runs (spin-polarised): from 16 s (10 atoms, 4×4×4 k-mesh) to 3.8 min (30 atoms, 16 k-points, cell with vacuum) on 16 vCPUs (AMD EPYC), summing to 11 min.", "HSE06 single point (60 atoms, 6 k-points, spin-polarised, cell with vacuum): 2.7 h on 16 vCPUs (AMD EPYC).", "Together these used 92 vCPU-hours.", "These runs were for 4 cuts of its faces together."]}}